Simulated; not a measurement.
{"formula": "InTaO4", "space_group": "P2/c", "property": "surface energy and band edges", "of": {"face": "(0 0 1)", "termination": "O, with O at 0.19 Å and InTa at 0.96 Å beneath it as cut"}, "method": {"name": "r²SCAN on a slab, with HSE06 for the band edges that are marked so", "program": "dft", "known_error": "In our tests on ten faces, ionisation energies were on average 0.4 eV off in HSE06 and 0.8 in r²SCAN, and up to 1.1 and 1.7 too low (MgO), and seven faces' affinities 0.3 and 0.4 eV off on average, and up to 0.9 and 1.2; the surface energy is untested."}, "notes": ["The band edges are the crystal's own, and leave out the face's states in the gap.", "The cut breaks 7.1 In–O (2.15 Å) and 7.1 Ta–O (1.99 Å) bonds per nm², for the two new faces together.", "The slab is bare and stoichiometric. A learned potential (PET-OMat) chose its cut and starting positions, from which r²SCAN relaxed it, with its middle held. A reconstruction may have been missed.", "The values leave out spin–orbit coupling.", "The remaining notes are on the crystal's structure and ground state.", "In a wide-gap oxide of Ti, V, Nb, Ta, Mo or W, the gap in r²SCAN is typically 0 to 15% below the measured edge of absorption, by our tests."], "values": {"surface_energy_J_per_m2": 1.55, "ionisation_energy_eV": 7.56, "electron_affinity_eV": 3.3, "ionisation_energy_hse06_eV": 8.3, "electron_affinity_hse06_eV": 2.98, "gap_at_face_eV": 3.33, "filled_surface_states_above_valence_top_eV": 0.6, "empty_surface_states_below_conduction_bottom_eV": 0.33, "tensile_surface_stress_averaged_over_directions_N_per_m": 1.3, "outer_atoms_move_out_from_slab_middle_A": {"O": -0.11}}, "structure": {"cell": {"a": 4.843, "b": 5.799, "c": 5.168, "beta": 91.31}, "sites": [["In", "2e", 0, 0.1772, 0.25], ["Ta", "2f", 0.5, 0.6733, 0.25], ["O", "4g", 0.2404, 0.1202, 0.5994], ["O", "4g", 0.2856, 0.3969, 0.0633]], "relaxed_in": "r²SCAN", "starting_structure": "a measured one from the Crystallography Open Database", "slab": {"atoms": 36, "thickness_A": 15.5, "surface_cell": {"a": 4.84, "b": 5.8, "gamma": 90.0}}}, "ground_state": {"method": "r²SCAN", "program": "dft", "energy_above_hull_meV_per_atom": 0, "magnetic_order": "none"}, "run_times": {"this_property": ["The learned potential PET-OMat, first guess at the structure, which DFT may not use (12 atoms): 7 s on 4 vCPUs (Intel Xeon).", "The learned potential PET-OMat, screening and relaxations of candidate slabs, 3 runs (at most 128 atoms): from 64 s (1 face) to 8.5 min (14 faces) on 16 vCPUs (AMD EPYC), summing to 11 min.", "r²SCAN relaxation in a fixed cell, 6 runs (cell with vacuum): from 22 s (24 atoms, 16 k-points, 6 steps) to 3.2 min (72 atoms, 9 k-points, 6 steps) on 16 vCPUs, summing to 6.3 min.", "r²SCAN single point, 7 runs: from 12 s (24 atoms, 20 k-points, cell with vacuum) to 66 s (48 atoms, 4 k-points, cell with vacuum) on 4 vCPUs, summing to 2.7 min.", "r²SCAN single point, 5 runs (cell with vacuum): from 10 s (36 atoms, 20 k-points) to 31 s (48 atoms, 9 k-points) on 16 vCPUs, summing to 87 s.", "r²SCAN single point with band energies, 3 runs (cell with vacuum): from 23 s (36 atoms, 20 k-points, bands at 38 k-points) to 81 s (72 atoms, 9 k-points, bands at 20 k-points) on 16 vCPUs, summing to 2.4 min.", "r²SCAN single point with band energies, 2 runs (12 atoms, bands at 1 k-point): 5 s (36 k-points) and 6 s (54 k-points) on 4 vCPUs (Intel Xeon).", "HSE06 single point with band energies (12 atoms, 36 k-points, bands at 8 k-points): 40 s on 16 vCPUs (Intel Xeon).", "HSE06 single point, 3 runs (cell with vacuum): from 75 s (24 atoms, 9 k-points) to 7.5 min (48 atoms, 4 k-points) on 16 vCPUs (AMD EPYC), summing to 10 min.", "Together these used 8.7 vCPU-hours.", "These runs were for 3 cuts of its faces together."]}}